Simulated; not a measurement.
{"formula": "Ba2LaNbO6", "space_group": "C2/m", "property": "point defect", "of": {"defect": "N on O's site", "site": ["O", "8j", 0.0402, 0.2687, 0.3152]}, "method": {"name": "HSE06 supercell at one k-point, with the atoms held where r²SCAN left them after a search in PBEsol, and corrected for its size", "program": "VASP 6.6.1, with our DFT code for the band gap and the permittivities, and pydefect 0.10.1 for the correction"}, "notes": ["The remaining notes are on the crystal's structure and ground state.", "In a wide-gap oxide of Ti, V, Nb, Ta, Mo or W, the gap in r²SCAN is typically 0 to 15% below the measured edge of absorption, by our tests."], "caution": "Some of these results are doubtful; see the notes after them.", "values": {"host_band_gap_eV": 4.58, "stable_charges": [3, 2, 1, -1], "further_charges_may_be_stable": true, "transition_levels": [{"charges": "+3/+2", "above_valence_band_eV": 1.73, "below_conduction_band_eV": 2.85}, {"charges": "+2/+1", "above_valence_band_eV": 1.82, "below_conduction_band_eV": 2.77}, {"charges": "+1/-1", "above_valence_band_eV": 2.07, "below_conduction_band_eV": 2.51}]}, "structure": {"cell": {"a": 10.529, "b": 6.092, "c": 6.171, "beta": 125.13}, "sites": [["Ba", "4i", 0.2478, 0, 0.7407], ["La", "2a", 0, 0, 0], ["Nb", "2d", 0, 0.5, 0.5], ["O", "4i", 0.2738, 0, 0.2012], ["O", "8j", 0.0402, 0.2687, 0.3152]], "relaxed_in": "r²SCAN", "starting_structure": "a measured one from the Crystallography Open Database"}, "ground_state": {"method": "r²SCAN", "program": "our DFT code", "energy_above_hull_meV_per_atom": 0, "magnetic_order": "none"}, "notes_on_the_results": {"notes": ["Charges from +3 to −1 were calculated, in a supercell of 60 atoms whose images lie 10.5 Å apart. There, at one mean-value k-point, away from Γ, VASP relaxed 17 defect structures with PBEsol, and then, with r²SCAN, the best at each charge that the defect held. A relaxation stops, often at its first step in the second functional, once it is predicted to gain under 4 meV more in the first or 8 meV in the second, and that gain is counted. One that runs out of steps may have up to 50 meV left. The size correction (after Kumagai and Oba) uses a static permittivity of 35 to 61 by axis. Of two sites it is on the one that is lowest at a charge of −1, by 0.03 eV in PBEsol. Its other charges were started only there, and on another site its levels may differ.", "VASP then ran HSE06 on five of the defect's structures and on the perfect cell, with the atoms held. Those are the states that were stable in r²SCAN or might become so, and the hybrid hasn't tested any other charge. The valence-band top is the perfect cell's highest level, moved by r²SCAN's step from its k-point to the true top, and the gap of 4.6 eV is HSE06's by our DFT code.", "As the Fermi level rises through the gap, the defect's charge goes from +3 to +2, then +1, then −1. (+3/+2) lies 1.73 eV above the valence-band top and 2.85 eV below the conduction-band bottom. (+2/+1) lies 1.82 eV above the valence-band top and 2.77 eV below the conduction-band bottom. (+1/−1) lies 2.07 eV above the valence-band top and 2.51 eV below the conduction-band bottom. It takes more than one electron at once (negative U), and there the charge 0 lies 0.30 eV higher.", "Counting from the valence-band top, the study from r²SCAN's energies, in the same gap, has (+3/+2) at 1.55 eV; (+2/+1) at 1.78 eV; (+1/−1) at 2.02 eV.", "At a charge of −1, it has 1 Nb at 1.89 Å, 1 La at 2.40 Å and 2 Ba at 2.82 Å, where O had 1 Nb at 2.01 Å, 1 La at 2.39 Å and 2 Ba at 2.78 to 2.82 Å. At a charge of +1, it has 1 O at 1.50 Å, 1 Nb at 2.04 Å, 1 La at 2.53 Å and 2 Ba at 2.72 to 2.75 Å, where O had 1 Nb at 2.01 Å, 1 La at 2.39 Å and 2 Ba at 2.78 to 2.82 Å, and lies 0.5 Å off the site, and one O atom has moved 1.1 Å towards the defect's site. At a charge of +2, with one unpaired electron and 62% of the atoms' spin on one N, it has 1 O at 1.37 Å, 1 Nb at 2.13 Å and 2 Ba at 2.75 to 2.89 Å, where O had 1 Nb at 2.01 Å, 1 La at 2.39 Å and 2 Ba at 2.78 to 2.82 Å (of which 1 La is now 2.68 Å away), and lies 0.7 Å off the site, and one O atom has moved 1.1 Å towards the defect's site. At a charge of +3, it has 2 O at 1.44 to 1.49 Å and 1 Nb at 2.08 Å, where O had 1 Nb at 2.01 Å, 1 La at 2.39 Å and 2 Ba at 2.78 to 2.82 Å (of which 2 Ba are now 3.27 to 4.12 Å away and 1 La is now 2.77 Å away), and lies 1.1 Å off the site, and 2 O atoms have moved 0.7 to 0.8 Å towards the defect's site.", "At a charge of +3 at least one starting structure didn't settle, or rearranged the whole cell, and is left out.", "No charge more positive than +3 was calculated, though it may reach one, so a level may be missing. Only the nearest neighbours are listed, so longer bonds may be left out.", "The charge +2 is stable by only 0.05 eV, which is within this method's error, so it may not be stable at all. In such a compound of Nb, HSE06's gap may be too wide as well as too narrow, and the levels' depths err with it."], "on_the_method": {"known_error": "Only two deep acceptors' levels were checked, which were 0.06 and 0.13 eV deeper than measured."}}, "run_times": {"this_property": ["Our DFT code, r²SCAN single point (10 atoms, 60 k-points): 10 s on 4 vCPUs (Intel Xeon).", "Our DFT code, HSE06 single point with band energies (10 atoms, 3×3×3 k-mesh, bands at 6 k-points): 24 s on 16 vCPUs (AMD EPYC).", "Our DFT code, r²SCAN single point with band energies (10 atoms, 5×5×5 k-mesh, bands at 4 k-points): 19 s on 4 vCPUs (Intel Xeon).", "Our DFT code, r²SCAN DFPT Γ-point phonons, permittivity and Born charges with their ground state (10 atoms, 60 k-points, further k-points of its own for the field's response): 18 s on 16 vCPUs (AMD EPYC).", "pydefect, finite-size charge corrections, 22 runs: 2 to 3 s each on 4 vCPUs, summing to 51 s.", "Its runs, timed or not, include those on the perfect crystal, and the semilocal search for the defect's structures."]}}